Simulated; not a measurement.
{"material": "amorphous Zr₀.₉Mg₀.₁O₁.₉ on monolayer MoS₂", "family": "amorphous insulators on monolayer channels", "design": {"channel": "MoS2", "host": "Zr", "guest": "Mg", "share": 0.1, "nitrogen": 0}, "what": "one periodic stack of amorphous Zr₀.₉Mg₀.₁O₁.₉ and monolayer MoS₂, with two interfaces", "formula": "Mg4Mo12Zr35H8O78S24", "method": "A stack is periodic, with one perfect trigonal prismatic sheet of 12 formula units between the two faces of a film of the insulator. The film was melted and quenched alone by the learned potential PET-MAD, with every mass set to 25 u, and four hydrogens on each face, which extra anions balance (two H₂O in an oxide). Restraints kept it within 21 Å, the anions apart, and each hydrogen on an anion near its face. That potential, with D3's dispersion, laid the sheet on the film and set the stack's height. Then r²SCAN+rVV10 relaxed its atoms for up to about eight steps at Γ, and r²SCAN at one other k-point lined up the sheet and the film's middle by the potentials at their atoms. The insulator's edges are medians over 6 cells of the glass alone, which PET-MAD quenched and r²SCAN relaxed. They are from PBE0 with 1/ε∞ of exact exchange, in one snapshot of PET-MAD's zero-point and 300 K vibrations. The sheet is cut from the 2H crystal, as r²SCAN+rVV10 relaxes that. Its edges are the free sheet's in HSE06, each moved as spin–orbit coupling moves r²SCAN's. The code is our DFT code, but for the crystal, the spin–orbit shifts and the glass's ε∞, which are VASP's.", "check_against_measurements": {"summary": "This method failed its check, against 20 barriers for holes by photoemission on MoS₂ and WS₂ of one or more layers. A change of insulator was 1.31 eV off (root mean square), where 0.5 was allowed and predicting no change gives 1.28. The values were 1.0 eV off, and the worst, one each of TiO₂ and ZnO, 2.5 eV. Three changes of channel on silica were 0.95 eV off, against 0.57. Six conduction edges by internal photoemission were from 0.4 eV too low to 1.4 eV too high. These figures are from before hydrogen was tethered to the anions in the melt. The channel's gap, which the barrier for electrons subtracts, is unchecked, as are the density, the permittivity and the bonds.", "properties": {}}, "caveats": ["The barriers rest on the dipoles of the film's faces, which the potential and the assumed amount of hydrogen set, and the standard errors leave that out. The potential feels no long-range field, and nothing keeps a film unpolarised. So a stack's barriers are for the film's middle, between faces whose own can differ by 2 eV. An insulator that is grown on a sheet may meet it quite differently, and its screening of the sheet's gap isn't included.", "A stack has a gap if r²SCAN gives it over 0.3 eV at its one k-point. The others are averaged in, and the mean is unsound if they are the majority.", "By our own rule, a cell is partly crystallised if its cations' strongest Bragg peak is over half a perfect crystal's. Glassy ones have 0.15 to 0.4 of it, and some lie between.", "The hybrid's gaps of these glasses can miss those of real films by about 2 eV either way. Silica's is 9.9 eV against a measured 8.9 (Afanas'ev and Stesmans, 2000).", "The quick quench leaves defects in some films, such as molecules of water, or silicon with under four anions."], "against_photoemission": "This very pair wasn't compared. In the check's ZrO₂ on monolayer MoS₂, the barrier for holes is 1.51 eV below one group's measured value. In the check's ZrO₂ on multilayer MoS₂, the barrier for holes is 0.23 eV above one group's measured value. Those two groups' measurements conflict by about 1.7 eV, once the calculated change with thickness is allowed for. This design may miss by another amount.", "this_stack": {"electron_barrier_ev": 1.694, "hole_barrier_ev": 1.737, "r2scan_gap_at_one_k_point_ev": 2.104}, "mean_of_all_stacks": {"electron_barrier_ev": 2.022, "hole_barrier_ev": 1.409, "percent_with_a_gap": 100.0}, "partly_crystallised": false, "strongest_bragg_peak_of_the_cations": 0.294, "closest_pair_across_without_hydrogen": {"atoms": "S–O", "angstrom": 3.0}, "hydrogens_on_no_anion": 0, "oxygens_with_two_or_more_hydrogens": 0, "quench_ps": 13.8, "structure_from_learned_potential": {"lattice_angstrom": [[11.0, 0.0, 0.0], [-5.5, 9.526, 0.0], [0.0, 0.0, 25.497]], "sites_fractional": [["Mo", 0.18, 0.6714, 0.0631], ["S", 0.8463, 0.3385, 0.002], ["S", 0.8479, 0.3394, 0.124], ["Mo", 0.3478, 0.0063, 0.0631], ["S", 0.0142, 0.6718, 0.0022], ["S", 0.0139, 0.6718, 0.1242], ["Mo", 0.1817, 0.1721, 0.0621], ["S", 0.8476, 0.8393, 0.003], ["S", 0.8483, 0.8391, 0.1239], ["Mo", 0.3464, 0.5038, 0.0621], ["S", 0.0137, 0.1713, 0.0016], ["S", 0.0177, 0.1738, 0.1233], ["Mo", 0.5136, 0.8382, 0.0633], ["S", 0.1798, 0.5053, 0.0015], ["S", 0.1799, 0.5041, 0.1234], ["Mo", 0.5139, 0.3384, 0.063], ["S", 0.1809, 0.0046, 0.0018], ["S", 0.1815, 0.0074, 0.1238], ["Mo", 0.6801, 0.6711, 0.0632], ["S", 0.3483, 0.3383, 0.0013], ["S", 0.347, 0.3383, 0.1234], ["Mo", 0.849, 0.0068, 0.0635], ["S", 0.5145, 0.6725, 0.002], ["S", 0.5114, 0.6694, 0.1231], ["Mo", 0.6804, 0.174, 0.0633], ["S", 0.3476, 0.8387, 0.0023], ["S", 0.3468, 0.8387, 0.1238], ["Mo", 0.8471, 0.5053, 0.0631], ["S", 0.5145, 0.1726, 0.0021], ["S", 0.5138, 0.1731, 0.1243], ["Mo", 0.0153, 0.8388, 0.0633], ["S", 0.6803, 0.5052, 0.0022], ["S", 0.6801, 0.505, 0.1241], ["Mo", 0.0135, 0.338, 0.0625], ["S", 0.6812, 0.0065, 0.003], ["S", 0.6813, 0.0078, 0.1237], ["Zr", 0.6341, 0.2339, 0.3367], ["Zr", 0.1557, 0.2633, 0.4203], ["O", 0.9963, 0.162, 0.5727], ["O", 0.9802, 0.6162, 0.5406], ["O", 0.7599, 0.3544, 0.6766], ["Mg", 0.0873, 0.3661, 0.5768], ["O", 0.5317, 0.4206, 0.6051], ["O", 0.5309, 0.0854, 0.6164], ["Zr", 0.9466, 0.7673, 0.5577], ["Zr", 0.3458, 0.989, 0.5158], ["Zr", 0.1417, 0.799, 0.3994], ["O", 0.4701, 0.6219, 0.5345], ["Zr", 0.241, 0.0793, 0.3295], ["Zr", 0.1431, 0.1101, 0.5484], ["O", 0.1038, 0.435, 0.2955], ["O", 0.0323, 0.3505, 0.4401], ["O", 0.4964, 0.3664, 0.7082], ["O", 0.3166, 0.656, 0.2316], ["O", 0.3012, 0.2521, 0.3759], ["Zr", 0.4321, 0.8804, 0.7645], ["O", 0.1322, 0.9231, 0.5249], ["O", 0.3076, 0.4367, 0.6996], ["Zr", 0.7118, 0.1371, 0.562], ["Zr", 0.9107, 0.8968, 0.4354], ["O", 0.2844, 0.8465, 0.5881], ["O", 0.6546, 0.64, 0.7024], ["O", 0.7519, 0.7303, 0.3898], ["O", 0.2983, 0.3647, 0.2766], ["O", 0.8639, 0.6939, 0.8932], ["O", 0.1648, 0.5351, 0.6223], ["Mg", 0.8199, 0.12, 0.3705], ["O", 0.4482, 0.1972, 0.3067], ["O", 0.9093, 0.1561, 0.2329], ["O", 0.0831, 0.4583, 0.7349], ["Mg", 0.6599, 0.7967, 0.5416], ["O", 0.5808, 0.9854, 0.8207], ["Zr", 0.5742, 0.9612, 0.4535], ["O", 0.1834, 0.8495, 0.2274], ["O", 0.9327, 0.227, 0.7761], ["O", 0.0226, 0.1886, 0.3557], ["O", 0.9519, 0.7296, 0.4402], ["O", 0.0622, 0.1006, 0.4726], ["Zr", 0.8274, 0.6204, 0.8231], ["O", 0.8478, 0.6634, 0.6307], ["O", 0.8855, 0.4761, 0.8229], ["O", 0.825, 0.8041, 0.5096], ["O", 0.2637, 0.335, 0.5791], ["Zr", 0.1378, 0.2838, 0.7548], ["O", 0.5018, 0.7577, 0.424], ["Zr", 0.452, 0.4166, 0.5253], ["O", 0.6442, 0.4143, 0.3619], ["O", 0.7906, 0.1379, 0.6388], ["O", 0.5621, 0.1089, 0.5063], ["Mg", 0.4609, 0.3825, 0.3274], ["O", 0.7629, 0.9618, 0.4193], ["Zr", 0.318, 0.5983, 0.4543], ["O", 0.6147, 0.0888, 0.3904], ["O", 0.6471, 0.8164, 0.2226], ["O", 0.3493, 0.1896, 0.5195], ["O", 0.2764, 0.7818, 0.703], ["Zr", 0.637, 0.1407, 0.6853], ["Zr", 0.9841, 0.4788, 0.4912], ["O", 0.4216, 0.7616, 0.3243], ["O", 0.2723, 0.9123, 0.335], ["O", 0.8796, 0.3195, 0.5442], ["Zr", 0.8824, 0.4042, 0.7536], ["O", 0.2499, 0.4988, 0.381], ["O", 0.6124, 0.9571, 0.7153], ["Zr", 0.0779, 0.2325, 0.2785], ["O", 0.6914, 0.2227, 0.7639], ["O", 0.8454, 0.3023, 0.3464], ["O", 0.4467, 0.6927, 0.7473], ["Zr", 0.6099, 0.7827, 0.3548], ["O", 0.8462, 0.9119, 0.7044], ["O", 0.6273, 0.552, 0.8112], ["O", 0.8446, 0.5741, 0.7331], ["O", 0.2997, 0.4119, 0.7999], ["O", 0.1535, 0.6334, 0.4387], ["O", 0.2886, 0.8949, 0.8091], ["O", 0.724, 0.9703, 0.3155], ["O", 0.6987, 0.983, 0.5185], ["O", 0.4026, 0.8131, 0.5066], ["O", 0.4362, 0.7025, 0.6387], ["O", 0.1862, 0.524, 0.5231], ["Zr", 0.9111, 0.7731, 0.7012], ["O", 0.0083, 0.9444, 0.6058], ["Zr", 0.3365, 0.3057, 0.6488], ["Zr", 0.6214, 0.7977, 0.6797], ["O", 0.0559, 0.6455, 0.346], ["O", 0.1646, 0.1295, 0.7848], ["Zr", 0.7044, 0.0167, 0.2418], ["O", 0.4311, 0.0468, 0.7184], ["O", 0.1236, 0.904, 0.7002], ["O", 0.7049, 0.2184, 0.261], ["O", 0.2818, 0.1126, 0.6242], ["O", 0.3201, 0.4116, 0.4672], ["O", 0.5024, 0.9726, 0.2387], ["O", 0.0847, 0.9572, 0.3872], ["O", 0.517, 0.5842, 0.3267], ["Zr", 0.3083, 0.9573, 0.6536], ["Zr", 0.329, 0.84, 0.2696], ["Zr", 0.4759, 0.514, 0.7614], ["O", 0.3275, 0.9389, 0.4424], ["O", 0.9631, 0.8088, 0.7856], ["Zr", 0.7502, 0.5533, 0.4204], ["Zr", 0.0305, 0.4618, 0.3688], ["O", 0.1067, 0.1945, 0.6797], ["O", 0.1192, 0.074, 0.2739], ["Zr", 0.923, 0.0534, 0.6405], ["Zr", 0.3265, 0.6827, 0.5718], ["Zr", 0.6779, 0.4799, 0.6644], ["O", 0.864, 0.4581, 0.4299], ["Zr", 0.1644, 0.9545, 0.7775], ["O", 0.721, 0.8678, 0.6127], ["O", 0.6254, 0.4896, 0.4825], ["Zr", 0.3202, 0.5487, 0.3012], ["Zr", 0.253, 0.5918, 0.6917], ["H", 0.1055, 0.8646, 0.2319], ["H", 0.701, 0.7721, 0.2146], ["H", 0.8044, 0.2853, 0.2614], ["H", 0.4051, 0.6923, 0.2128], ["H", 0.6608, 0.1501, 0.7915], ["H", 0.8627, 0.1385, 0.7905], ["H", 0.5493, 0.995, 0.8549], ["H", 0.864, 0.7417, 0.9247]]}, "structure_after_r2scan": {"lattice_angstrom": [[11.0, 0.0, 0.0], [-5.5, 9.526, 0.0], [0.0, 0.0, 25.497]], "sites_fractional": [["Mo", 0.1826, 0.6764, 0.0599], ["S", 0.8483, 0.3437, 0.9986], ["S", 0.8505, 0.3444, 0.1213], ["Mo", 0.3498, 0.0103, 0.0601], ["S", 0.0165, 0.6767, 0.9988], ["S", 0.0167, 0.6768, 0.1215], ["Mo", 0.1832, 0.1767, 0.0589], ["S", 0.8495, 0.8443, 0.9998], ["S", 0.8508, 0.8438, 0.1213], ["Mo", 0.3484, 0.5093, 0.059], ["S", 0.0154, 0.1761, 0.9981], ["S", 0.0192, 0.1785, 0.1205], ["Mo", 0.5157, 0.8432, 0.0605], ["S", 0.1819, 0.5101, 0.998], ["S", 0.1814, 0.5081, 0.1205], ["Mo", 0.5162, 0.3437, 0.0598], ["S", 0.1833, 0.0091, 0.9983], ["S", 0.1834, 0.0116, 0.121], ["Mo", 0.6821, 0.6765, 0.0603], ["S", 0.3502, 0.3434, 0.9979], ["S", 0.3487, 0.3432, 0.1206], ["Mo", 0.8506, 0.0114, 0.0605], ["S", 0.5164, 0.6777, 0.9986], ["S", 0.5127, 0.6738, 0.1208], ["Mo", 0.6827, 0.178, 0.0603], ["S", 0.3501, 0.8436, 0.9989], ["S", 0.3484, 0.843, 0.1213], ["Mo", 0.8497, 0.5107, 0.06], ["S", 0.5164, 0.177, 0.9988], ["S", 0.5156, 0.1775, 0.1216], ["Mo", 0.0172, 0.8435, 0.0601], ["S", 0.683, 0.5109, 0.9988], ["S", 0.6825, 0.51, 0.1215], ["Mo", 0.0156, 0.343, 0.0592], ["S", 0.6828, 0.0107, 0.9995], ["S", 0.6836, 0.0119, 0.1217], ["Zr", 0.628, 0.2244, 0.3381], ["Zr", 0.1519, 0.2543, 0.4211], ["O", 0.9874, 0.1544, 0.5747], ["O", 0.9765, 0.6037, 0.5416], ["O", 0.7606, 0.3607, 0.6816], ["Mg", 0.0839, 0.3609, 0.5803], ["O", 0.5277, 0.4133, 0.606], ["O", 0.5373, 0.0781, 0.6241], ["Zr", 0.9441, 0.7569, 0.5564], ["Zr", 0.3422, 0.9847, 0.5159], ["Zr", 0.1316, 0.7871, 0.4007], ["O", 0.4686, 0.6143, 0.539], ["Zr", 0.2341, 0.0651, 0.3299], ["Zr", 0.1361, 0.1025, 0.5502], ["O", 0.098, 0.4283, 0.2971], ["O", 0.0285, 0.3417, 0.4414], ["O", 0.4978, 0.3658, 0.71], ["O", 0.2987, 0.648, 0.2316], ["O", 0.2938, 0.2405, 0.3758], ["Zr", 0.4357, 0.8817, 0.7702], ["O", 0.1285, 0.9177, 0.5288], ["O", 0.3106, 0.4388, 0.7013], ["Zr", 0.7127, 0.1105, 0.5681], ["Zr", 0.9029, 0.8879, 0.4365], ["O", 0.2905, 0.8458, 0.5877], ["O", 0.6425, 0.6388, 0.6973], ["O", 0.7478, 0.7202, 0.3902], ["O", 0.2936, 0.36, 0.276], ["O", 0.8854, 0.7325, 0.8875], ["O", 0.1653, 0.5334, 0.6244], ["Mg", 0.8141, 0.1104, 0.3706], ["O", 0.4408, 0.1836, 0.3077], ["O", 0.9082, 0.1537, 0.2329], ["O", 0.0926, 0.4712, 0.738], ["Mg", 0.6579, 0.7921, 0.5452], ["O", 0.5807, 0.9898, 0.8267], ["Zr", 0.5697, 0.9497, 0.4545], ["O", 0.1948, 0.8759, 0.2302], ["O", 0.9414, 0.2387, 0.7777], ["O", 0.0172, 0.1818, 0.3569], ["O", 0.9457, 0.7235, 0.4444], ["O", 0.0572, 0.0921, 0.4745], ["Zr", 0.847, 0.6505, 0.8186], ["O", 0.84, 0.6594, 0.6274], ["O", 0.9, 0.5028, 0.8211], ["O", 0.8189, 0.7967, 0.512], ["O", 0.2562, 0.3244, 0.581], ["Zr", 0.148, 0.2939, 0.7574], ["O", 0.4942, 0.7472, 0.4229], ["Zr", 0.4472, 0.4098, 0.5263], ["O", 0.6364, 0.4039, 0.363], ["O", 0.8059, 0.158, 0.6483], ["O", 0.5565, 0.0882, 0.5142], ["Mg", 0.4534, 0.3724, 0.3269], ["O", 0.7553, 0.9492, 0.4176], ["Zr", 0.3099, 0.5905, 0.4541], ["O", 0.6086, 0.0807, 0.3928], ["O", 0.662, 0.8171, 0.2199], ["O", 0.3419, 0.1824, 0.5202], ["O", 0.2883, 0.7886, 0.7049], ["Zr", 0.6431, 0.149, 0.6925], ["Zr", 0.9733, 0.4594, 0.4935], ["O", 0.4194, 0.7559, 0.3226], ["O", 0.2641, 0.8966, 0.3369], ["O", 0.8682, 0.3005, 0.5464], ["Zr", 0.8913, 0.4171, 0.7547], ["O", 0.2447, 0.4902, 0.3811], ["O", 0.6168, 0.9645, 0.7214], ["Zr", 0.0738, 0.2262, 0.2794], ["O", 0.699, 0.2354, 0.7703], ["O", 0.8385, 0.2936, 0.3487], ["O", 0.4536, 0.6982, 0.7479], ["Zr", 0.6064, 0.7745, 0.3547], ["O", 0.8403, 0.9077, 0.7028], ["O", 0.6448, 0.5772, 0.8083], ["O", 0.8526, 0.59, 0.7298], ["O", 0.3096, 0.4222, 0.8017], ["O", 0.1443, 0.6219, 0.4387], ["O", 0.2844, 0.8873, 0.8109], ["O", 0.7189, 0.9629, 0.3151], ["O", 0.7, 0.972, 0.5149], ["O", 0.3931, 0.7964, 0.5045], ["O", 0.4373, 0.7063, 0.639], ["O", 0.1796, 0.5134, 0.5246], ["Zr", 0.9254, 0.7858, 0.6942], ["O", 0.9939, 0.9337, 0.6101], ["Zr", 0.3356, 0.3021, 0.6503], ["Zr", 0.6186, 0.8058, 0.6814], ["O", 0.0348, 0.632, 0.3488], ["O", 0.1844, 0.1411, 0.7805], ["Zr", 0.7039, 0.0102, 0.241], ["O", 0.4272, 0.0495, 0.725], ["O", 0.1349, 0.9056, 0.6944], ["O", 0.7005, 0.2099, 0.2625], ["O", 0.2863, 0.1105, 0.6255], ["O", 0.3147, 0.4053, 0.4683], ["O", 0.5015, 0.9632, 0.2367], ["O", 0.0763, 0.947, 0.3879], ["O", 0.5108, 0.5758, 0.3266], ["Zr", 0.3237, 0.959, 0.6532], ["Zr", 0.3271, 0.8373, 0.2685], ["Zr", 0.4845, 0.5195, 0.7612], ["O", 0.3187, 0.9324, 0.4434], ["O", 0.9836, 0.8309, 0.778], ["Zr", 0.7442, 0.5433, 0.421], ["Zr", 0.0237, 0.4535, 0.3701], ["O", 0.1111, 0.1992, 0.6812], ["O", 0.1138, 0.0669, 0.2749], ["Zr", 0.9263, 0.0627, 0.6454], ["Zr", 0.3237, 0.675, 0.5713], ["Zr", 0.6771, 0.4834, 0.6649], ["O", 0.8568, 0.448, 0.4326], ["Zr", 0.1899, 0.9685, 0.7706], ["O", 0.7075, 0.9047, 0.6124], ["O", 0.6184, 0.48, 0.4831], ["Zr", 0.3143, 0.5428, 0.3014], ["Zr", 0.2596, 0.5967, 0.6926], ["H", 0.1276, 0.9075, 0.2291], ["H", 0.7067, 0.7622, 0.2149], ["H", 0.7998, 0.2783, 0.2621], ["H", 0.3768, 0.6758, 0.2076], ["H", 0.6707, 0.1663, 0.7988], ["H", 0.8708, 0.152, 0.7932], ["H", 0.5552, 0.9979, 0.8621], ["H", 0.8831, 0.7837, 0.9176]]}, "definitions": "The barrier for holes is the channel's valence edge less the insulator's, and that for electrons is the insulator's conduction edge less the channel's. By our own rule, the glass's valence edge passes over one filled level for every 20 anions, which in oxides usually puts it 0.2 to 0.7 eV under the highest, and with nitrogen can put it further. Its conduction edge passes over up to as many empty levels that are spread over fewer than ten atoms.", "run_times": ["r²SCAN and HSE06 on the channel in our DFT code, 2 runs (3 to 12 atoms): 8 to 30 s each on 16 vCPUs (AMD EPYC, Intel Xeon).", "melt, quench and vibrations of the glass with PET-MAD, 6 runs (104 atoms): 2,527 to 2,628 s each on 4 vCPUs (AMD EPYC).", "r²SCAN relaxation of the glass in our DFT code, 6 runs (104 atoms): 164 to 568 s each on 16 vCPUs (AMD EPYC).", "levels of the glass in our DFT code, once with HSE06 and twice with dielectric-dependent PBE0, 6 runs (104 atoms): 197 to 679 s each on 16 vCPUs (AMD EPYC, Intel Xeon).", "melt and quench of the film with PET-MAD, 16 runs (125 atoms): 1,475 to 3,517 s each on 4 vCPUs (AMD EPYC).", "relaxation of the sheet on the film with PET-MAD and D3, 16 runs (161 atoms): 392 to 826 s each on 4 vCPUs (AMD EPYC).", "r²SCAN+rVV10 relaxation of the stack in our DFT code, 16 runs (161 atoms): 52 to 155 s each on 16 vCPUs (AMD EPYC, Intel Xeon)."]}